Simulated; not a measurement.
{"formula": "CoSiF6", "space_group": "R-3", "property": "band gap", "method": {"name": "HSE06, without phonons or spin–orbit coupling", "program": "dft", "known_error": "In our tests on 44 magnetic insulators of 3d metals, HSE06 missed the measured gap, mostly an edge of absorption, by 0.7 eV on average, and was usually too wide."}, "notes": ["Whether the gap is direct is judged in the zone of the magnetic cell, which is twice as large as the crystal's primitive cell and folds its bands.", "Excitations within a partly filled d shell can absorb light far below this gap.", "The remaining notes are on the crystal's structure and ground state.", "r²SCAN+U can choose the wrong magnetic order, or give one to a crystal that really has none."], "caution": "The crystal's structure or ground state is in some doubt; see the notes after the results.", "values": {"band_gap_eV": 5.31, "gap_type": "direct", "least_direct_gap_eV": 5.31, "sizes_of_the_largest_moments_within_atomic_spheres_μB": {"Co": 2.68}}, "structure": {"cell": {"a": 4.904, "c": 12.834}, "sites": [["Co", "3a", 0, 0, 0], ["Si", "3b", 0, 0, 0.5], ["F", "18f", 0.0376, 0.4009, 0.2427]], "relaxed_in": "r²SCAN+U (U = 2.3 eV on Co)", "starting_structure": "a calculated one from the Alexandria database"}, "ground_state": {"method": "r²SCAN+U", "program": "dft", "energy_above_hull_meV_per_atom": 0, "band_gap_eV": 4.12, "magnetic_order": "antiferromagnetic", "kind_of_order_is_decided_in_this_method": false}, "notes_on_the_results": {"notes": ["The remaining notes are on the crystal's structure and ground state.", "The magnetic order is undecided, since the lowest states are too close to rank with confidence."]}, "run_times": {"this_property": ["HSE06 single point with band energies (16 atoms, 32 k-points, bands at 1 k-point, spin-polarised): 26 s on 16 vCPUs (AMD EPYC)."]}}